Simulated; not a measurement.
{"formula": "HoPO4", "space_group": "I4_1/amd", "property": "the elastic constants, and the bulk, shear and Young's moduli", "method": {"name": "small strains, starting from the crystal as relaxed in MS2", "program": "VASP 6.6.1", "run_in": "MS2", "as_run": ["VASP strained the relaxed crystal, in MS2."], "by_quantity": ["bulk modulus: MS2, Hill's mean"], "in_general": "The cell is strained slightly along each independent direction, its atoms are relaxed, and the elastic constants are read from the stresses, in the ground state's own method and magnetic order. The moduli are Hill's means for a dense polycrystal at 0 K. They say how a perfect crystal gives at first, and nothing of when it yields or breaks. Our DFT code, VASP or ABINIT gives the forces and stresses, and our own scripts fit the constants to them. Outside our DFT code they also relax the atoms, and they correct VASP's stress for its cutoff.", "caveats": ["Our PAW files hold the 4f electrons of Ho in the core, as those of a trivalent ion, so its 4f moments and levels are left out unless a method treats that shell by name."]}, "notes": ["VASP strained the relaxed crystal, in MS2."], "caution": "Some of these results are doubtful; see the notes after them.", "values": {"bulk_modulus_in_GPa": 154, "shear_modulus_in_GPa": 65, "Young's_modulus_in_GPa": 171}, "structure": {"origin_choice": 2, "cell": {"a": 6.853, "c": 5.97}, "sites": [["Ho", "4a", 0, 0.75, 0.125], ["P", "4b", 0, 0.25, 0.375], ["O", "16h", 0, 0.0745, 0.2139]], "relaxed_in": "MS2", "starting_structure": "a measured one from the Crystallography Open Database"}, "notes_on_the_results": {"notes": ["Elastic constants in GPa (atoms relaxed under strains of about 1%, x along a and y in the plane of a and b): C₁₁ = 270, C₁₂ = 36.4, C₁₃ = 111, C₃₃ = 379, C₄₄ = 75.0, C₆₆ = 19.7.", "A polycrystal, by Hill's mean: bulk modulus 154 GPa, shear modulus 64.9 GPa, Young's modulus 171 GPa, Poisson's ratio 0.31. The crystal is so anisotropic that the mean is only a rough guide, since Reuss's and Voigt's bounds put the shear modulus between 51.8 and 78.0 GPa."]}, "run_times": {"this_calculation": ["The learned potential PET-OMat, finite-difference Hessian to precondition DFT's relaxation, 4 runs (12 atoms): 9 to 10 s each on 4 vCPUs (Intel Xeon), summing to 38 s.", "VASP, MS2 relaxation in a fixed cell for the elastic constants, 4 runs (12 atoms, 5×5×5 k-mesh): from 2.8 min (3 steps) to 3.6 min (4 steps) on 16 vCPUs (AMD EPYC), summing to 13 min.", "Together these used 3.4 vCPU-hours."]}}